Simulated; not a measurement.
{"series": "Si between two crystals of Ir(111)", "what_changes": "its amount", "about": "These values are gathered from the members' own records, and the series may have further members that aren't given here. A pair of members is compared in the methods that have both. The methods disagree on it if two put it in opposite orders, each by more than any stated margin, and it's otherwise too close to tell if one is within that margin. Signs are counted likewise. A percentage is null where the mean size is within the margin. Agreement between methods doesn't show that they're right.", "quantities": [{"quantity": "the specific resistance at 300 K, in fΩ m²", "methods_and_checks": ["Landauer transmission at zero bias between perfect leads, by plane-wave DFT, with every method on one structure. The value is 1/G − (1/G₁ + 1/G₂)/2, where G₁ and G₂ are the ballistic conductances of the two leads alone. A join with foreign atoms is in the lowest form that was found with the conductors' faces free to rearrange, and not as a process would leave it. Leads of one conductor are aligned or twinned, so their clean join has no ordinary grain boundary and little or no resistance, whereas two conductors' has its own. Its values can differ twofold between nearly tied forms, or between repeats. This method missed its lab check. On sharp joins of 27 pairs of elemental metals, the main method differed from the resistances measured in cold, mostly sputtered multilayers by a factor of 1.8 on average, with 16 too high, and several off by over threefold. A magnet counted by a quarter of the sum of its two spins' resistances. Without the 4 pairs that mix most in those samples the mean factor was 1.6. Where two pairs' measurements differ by over 75%, it ordered them rightly 83% of the time. Through a layer of h-BN it was many orders of magnitude under the one measurement, whose transferred sheet may not have been in clean contact. We found no usable measurement for a conducting liner, a residue or a compound's join."], "members": [{"member": "about 3 Si atoms per nm²", "note": "It has 3.5 per nm². From the bottom up, the repeat's layers of atoms around the Si are 9 Ir / 7 Ir + 2 Si / 9 Ir, with 2.2 and 2.2 Å between their mean heights. The plane there that the fewest bonds between the leads' atoms cross has 77% as many as in the lower crystal, counting a bond as fading from 2.8 to 3.13 Å. Other forms, in r²SCAN: 0.432 (0.11 J/m² higher) and 0.286 (0.12 J/m² higher).", "r²SCAN": 0.313, "PBEsol": 0.306, "LAK": 0.326, "PBEsol+SOC": 0.337}, {"member": "about 7.5 Si atoms per nm²", "note": "It has 6.9 per nm². From the bottom up, the repeat's layers of atoms around the Si are 9 Ir / 5 Ir + 4 Si / 9 Ir, with 2.1 and 2.1 Å between their mean heights. The plane there that the fewest bonds between the leads' atoms cross has 56% as many as in the lower crystal, counting a bond as fading from 2.8 to 3.13 Å. Other forms, in r²SCAN: 0.792 (0.03 J/m² higher) and 0.791 (0.03 J/m² higher).", "r²SCAN": 0.639, "PBEsol": 0.623, "LAK": 0.669, "PBEsol+SOC": 0.679}, {"member": "about 12 Si atoms per nm²", "note": "It has 12.1 per nm². From the bottom up, the repeat's layers of atoms around the Si are 9 Ir / 9 Ir / 6 Si / 8 Ir + 1 Si / 9 Ir / 9 Ir, with 2.3, 1.9, 1.9, 2.3 and 2.2 Å between their mean heights. One plane there is crossed by no bond of under 3.13 Å between the leads' atoms. Other forms, in r²SCAN: 1.82 (0.04 J/m² higher) and 0.705 (0.06 J/m² higher).", "r²SCAN": 0.99, "PBEsol": 0.967, "LAK": 1.05, "PBEsol+SOC": 1.01}], "agreement": {"margin": 0.02, "all methods": {"on_each_member's_sign": {"agree": 3, "disagree": 0}, "on_each_pair's_order": {"agree": 3, "disagree": 0}}, "PBEsol against r²SCAN": {"on_each_member's_sign": {"agree": 3, "disagree": 0}, "on_each_pair's_order": {"agree": 3, "disagree": 0}, "mean_difference": -0.0153, "mean_absolute_difference_as_percent_of_the_mean_size": 2.4, "mean_absolute_difference_in_changes_between_members_as_percent_of_their_mean_size": 2.4}, "LAK against r²SCAN": {"on_each_member's_sign": {"agree": 3, "disagree": 0}, "on_each_pair's_order": {"agree": 3, "disagree": 0}, "mean_difference": 0.0343, "mean_absolute_difference_as_percent_of_the_mean_size": 5.3, "mean_absolute_difference_in_changes_between_members_as_percent_of_their_mean_size": 6.9}, "PBEsol+SOC against r²SCAN": {"on_each_member's_sign": {"agree": 3, "disagree": 0}, "on_each_pair's_order": {"agree": 3, "disagree": 0}, "mean_difference": 0.028, "mean_absolute_difference_as_percent_of_the_mean_size": 4.3, "mean_absolute_difference_in_changes_between_members_as_percent_of_their_mean_size": 3.0}}}, {"quantity": "the least work of separation that was found, with the foreign atoms free to take either face, in J/m²", "methods_and_checks": ["Plane-wave DFT, at 0 K, with the other methods as single points. A join with foreign atoms is in the lowest form that was found with the conductors' faces free to rearrange, and not as a process would leave it. Leads of one conductor are aligned or twinned, so their clean join has no ordinary grain boundary and little or no resistance, whereas two conductors' has its own. Its values can differ twofold between nearly tied forms, or between repeats. The work of separation is the least that was found for a cut at the join, with the foreign atoms free to take any place on either face, so a fast crack may need more. The leads' atoms only relax after each such move, though that can rebuild a face. None comes from or goes to the bulk on parting, so the faces keep any vacancies of the join. Works of adhesion missed our lab check, on 12 similar pairs, nearly all with Cu. Clean cells at 0 K differed from the measurements, most of which were made hot, by 99% of their size on average (10 too high)."], "members": [{"member": "about 3 Si atoms per nm²", "note": "It has 3.5 per nm². From the bottom up, the repeat's layers of atoms around the Si are 9 Ir / 7 Ir + 2 Si / 9 Ir, with 2.2 and 2.2 Å between their mean heights. The plane there that the fewest bonds between the leads' atoms cross has 77% as many as in the lower crystal, counting a bond as fading from 2.8 to 3.13 Å. On parting, 2 Ir of the leads moved by over 1 Å (up to 2.7), and the work includes whatever that rebuilding gains.", "r²SCAN": 4.58, "PBEsol": 4.86, "RPBE": 3.75}, {"member": "about 7.5 Si atoms per nm²", "note": "It has 6.9 per nm². From the bottom up, the repeat's layers of atoms around the Si are 9 Ir / 5 Ir + 4 Si / 9 Ir, with 2.1 and 2.1 Å between their mean heights. The plane there that the fewest bonds between the leads' atoms cross has 56% as many as in the lower crystal, counting a bond as fading from 2.8 to 3.13 Å.", "r²SCAN": 4.17, "PBEsol": 4.46, "RPBE": 3.4}, {"member": "about 12 Si atoms per nm²", "note": "It has 12.1 per nm². From the bottom up, the repeat's layers of atoms around the Si are 9 Ir / 9 Ir / 6 Si / 8 Ir + 1 Si / 9 Ir / 9 Ir, with 2.3, 1.9, 1.9, 2.3 and 2.2 Å between their mean heights. One plane there is crossed by no bond of under 3.13 Å between the leads' atoms.", "r²SCAN": 3.71, "PBEsol": 4.04, "RPBE": 2.98}], "agreement": {"margin": 0.05, "all methods": {"on_each_member's_sign": {"agree": 3, "disagree": 0}, "on_each_pair's_order": {"agree": 3, "disagree": 0}}, "PBEsol against r²SCAN": {"on_each_member's_sign": {"agree": 3, "disagree": 0}, "on_each_pair's_order": {"agree": 3, "disagree": 0}, "mean_difference": 0.3, "mean_absolute_difference_as_percent_of_the_mean_size": 7.2, "mean_absolute_difference_in_changes_between_members_as_percent_of_their_mean_size": 5.7}, "RPBE against r²SCAN": {"on_each_member's_sign": {"agree": 3, "disagree": 0}, "on_each_pair's_order": {"agree": 3, "disagree": 0}, "mean_difference": -0.777, "mean_absolute_difference_as_percent_of_the_mean_size": 18.7, "mean_absolute_difference_in_changes_between_members_as_percent_of_their_mean_size": 11.5}}}]}